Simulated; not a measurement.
{"formula": "WO3", "space_group": "Pm-3m", "property": "pair of antisites", "of": {"defect": "O and W on each other's sites", "charge": 0}, "method": {"name": "r²SCAN supercell, relaxed in a fixed cell", "program": "dft", "known_error": "It wasn't checked against measurement; in seven tests a larger cell changed it by up to 0.34 eV, and may change it by more where the two atoms aren't neighbours or leave their sites."}, "notes": ["Those differ slightly, which adds to the error of any difference between the runs, and can by itself fail a check.", "Only the neutral defect was calculated, though in a crystal with a gap a charged one may cost less.", "The values leave out spin–orbit coupling.", "The remaining notes are on the crystal's structure and ground state.", "With spin–orbit coupling a gap in r²SCAN is usually too narrow, so it needn't be nearer the real one than the gap without."], "caution": "The crystal's structure or ground state is in some doubt; see the notes after the results.", "structure": {"cell": {"a": 3.796}, "sites": [["W", "1a", 0, 0, 0], ["O", "3d", 0.5, 0, 0]], "relaxed_in": "r²SCAN", "starting_structure": "a calculated one from the Materials Project"}, "values": {"energy_to_exchange_two_nearby_atoms_eV": null}, "ground_state": {"method": "r²SCAN", "program": "dft", "energy_above_hull_meV_per_atom": 45, "magnetic_order": "none"}, "notes_on_the_results": {"notes": ["Its energy isn't settled. Of the 9 atoms over 5.4 Å away, it moves 1 by more than the 0.5 Å that is allowed. The largest such move is O's 0.57 Å, so the supercell may be too small for it, or the crystal unstable. The crystal itself has a lower form, into which the defect lets it relax. With both atoms back on their own sites, the supercell of 64 atoms relaxes to 33 meV per atom under the crystal, or 2.08 eV in all. There O has moved furthest, by 0.34 Å, and to within 0.1 Å the space group is Pm. In a supercell of 64 atoms that repeats every 10.7 Å, the calculation gave 16.25 eV for the exchange of O–W (4.24 Å). That is after 0.79 eV was taken off, by an estimate, for electrons or holes that crowd the bands. The swap is set against the supercell relaxed without it, which lies 2.08 eV under the undistorted crystal. The cell's net moment changed by 2.00 μB. A lone swap's energy in this crystal may be very different, so nothing here counts as a value. A learned potential (PET-OMat) finds the crystal itself ready to distort, as DFT does, so DFT started from the undistorted crystal. Other minima weren't looked for, and one may be lower.", "The remaining notes are on the crystal's structure and ground state.", "The crystal lies 45 meV per atom above another structure of this formula, a measured one (COD 2106293) in space group P-1.", "At its size, the gap in r²SCAN is typically 20 to 40% too narrow, by our tests, and can be under half the real one."]}, "run_times": {"this_property": ["The learned potential PET-OMat, relaxations of a supercell with an antisite pair, 2 runs (64 atoms, 1 defect position): 65 to 89 s each on 16 vCPUs (AMD EPYC).", "r²SCAN relaxation in a fixed cell, 5 runs (64 atoms, 16 k-points): from 44 s (7 steps) to 2.9 min (27 steps) on 16 vCPUs (AMD EPYC), summing to 8.1 min.", "r²SCAN single point, 5 runs (64 atoms): from 27 s (16 k-points, spin-polarised) to 2.4 min (4×4×4 k-mesh, spin-polarised) on 16 vCPUs (AMD EPYC), summing to 5.4 min.", "r²SCAN single point (4 atoms, 1,024 k-points): 4 s on 4 vCPUs (AMD EPYC).", "r²SCAN single point (64 atoms, 16 k-points, spin-polarised): 1.8 min on 16 vCPUs (AMD EPYC).", "Together these used 4.7 vCPU-hours.", "Its runs, timed or not, include those on the perfect crystal."]}}